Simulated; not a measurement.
{"conductor": "W (bcc)", "boundary": "Σ5 (001) twist boundary", "disorientation_deg": 36.9, "guest": "C", "series": ["The resistance that guests add to the Σ5 (001) twist boundary of W (bcc)", "The resistance that C adds to conductors' grain boundaries"], "method": "Landauer transmission at zero bias between two semi-infinite perfect crystals, from plane-wave PAW DFT in our DFT code, in r²SCAN, PBEsol, LAK (the meta-GGA of Lebeda, Aschebrock and Kümmel) and PBEsol+SOC (with spin–orbit coupling), all on one structure. The junction's potential comes from a slab of 152 atoms, with about 15 Å or more of each crystal, k-points that span 38 Å or more, a Gaussian smearing of 0.1 eV and no search for lower electronic states. Each crystal's potential comes from a bulk run of its own. The plane waves fade out smoothly around 390 eV in r²SCAN, 390 eV in PBEsol, 570 eV in LAK and 390 eV in PBEsol+SOC. The conductance per area, G, is averaged over the electrons' energies at 300 K, with the atoms at rest, and is summed over 796 inequivalent k-points in r²SCAN, which the program refined. With G₁ and G₂ the perfect crystals' ballistic conductances, the specific resistance is 1/G − (1/G₁ + 1/G₂)/2, a formula that takes the arriving electrons' directions to be randomised. 1 fΩ m² is 10⁻¹⁵ Ω m². Those sizes and methods are of the cell with 1.99 guests per nm². The clean boundary has the same cutoffs, in its own repeat.", "structure_found_by": "The clean boundary is flat, ordered and at 0 K. 3,122 trials on interatomic potentials, ranked by the learned potential PET-MAD, proposed its forms. r²SCAN relaxed the best in a periodic bicrystal, whose boundaries are about 13 Å apart, and this is the lowest that ended soundly, or the simplest that ties with it. It was then set between two perfect crystals at r²SCAN's lattice, which were held at the offset of that bicrystal's grains, and r²SCAN relaxed the 20 Å between them again, in a slab with about 7 Å or more of each. At 1.0 guests per nm², a learned potential proposed the guest's sites, r²SCAN relaxed 7 of them, and the lowest sound one was taken. Each denser cell starts from that site in a smaller repeat, with no new search, so it needn't be the lowest form at its coverage, and whether it would form wasn't calculated. Every cell was relaxed as a bicrystal with guests at one of its two boundaries, whose grains could part and slide, and then between perfect crystals as the clean one was. The guests are an ordered array, and not a random one. The dilute guest had no moment over 0.1 μB, so no cell has spin.", "tests": "On 15 ordered grain boundaries in 11 conductors, 25 Å of each crystal in the slab changed the resistance by at most 0.5%. Relaxing a region about 10 Å thicker around each of those boundaries changed its resistance by at most 2%. As a second code, SIESTA with TBtrans repeated 200 of our smaller ordered boundaries in PBEsol, on the same structures and by the same formula. Of those, 95 had a guest, and 183 were drawn at random. It gave no result on 2 more. Our DFT code's whole resistance differed from SIESTA's by a median 1.3%, and by at most 20%. In seven null tests, in which the guest was the host's own atom in a shaken supercell, the resistance came within 1.5% of the clean boundary's, and our margin for a real change is twice that. Without the refined run, what the guests add in the main method moved by a median 0.2% of the clean boundary's resistance, and by at most 3%, in 51 cells of 19 cases. A null test at copper's coherent twin was then 3.6% off, so without that run the margin is 7% at a boundary that reflects under a tenth.", "lab_check": "We found no usable measurement of what a known amount of an impurity adds to a boundary's resistance. On elemental metals' clean boundaries this method missed its lab check, as in earlier studies, since real polycrystals resisted up to several times as much.", "the_dilute_site": {"about": "In r²SCAN, PBEsol and RPBE, on r²SCAN's structures, scaled to each method's lattice, at a fixed length and at 0 K. A negative energy favours the boundary over the guest's lowest site in the bulk. In 20 tests, twice the area moved such an energy by about 0.04 eV on average (3 to 6% of the mean size), and by 0.2 eV at most. The lab check above isn't of these energies.", "sort": "an added atom", "distance_from_the_boundary's_plane_A": 0.2, "segregation_energy_eV": {"r²SCAN": -3.87, "PBEsol": -3.7, "RPBE": -3.42}}, "by_coverage": [{"guests_per_nm2": 1.0, "guests'_spacing_along_their_rows_and_between_those_A": [10.0, 10.0], "doubts": ["Some of these results are doubtful; see the notes after them."], "results": {"r²SCAN": {"specific_resistance_fOhm_m2": 1.75, "conductance_per_fOhm_m2": 0.3469, "perfect_crystal's_ballistic_conductance_per_fOhm_m2": 0.884, "percent_of_channels_reflected": 60.8, "percent_that_must_reflect_for_want_of_a_channel_at_the_same_wavevector_of_this_cell": 4.0, "program's_estimate_of_the_k_sum's_error_in_the_conductance_percent": 0.9}, "PBEsol": {"specific_resistance_fOhm_m2": 1.6, "conductance_per_fOhm_m2": 0.3789, "perfect_crystal's_ballistic_conductance_per_fOhm_m2": 0.964, "percent_of_channels_reflected": 60.7, "percent_that_must_reflect_for_want_of_a_channel_at_the_same_wavevector_of_this_cell": 4.0, "program's_estimate_of_the_k_sum's_error_in_the_conductance_percent": 0.7}, "LAK": {"specific_resistance_fOhm_m2": 2.0, "conductance_per_fOhm_m2": 0.3047, "perfect_crystal's_ballistic_conductance_per_fOhm_m2": 0.781, "percent_of_channels_reflected": 61.0, "percent_that_must_reflect_for_want_of_a_channel_at_the_same_wavevector_of_this_cell": 4.0, "program's_estimate_of_the_k_sum's_error_in_the_conductance_percent": 0.6}, "PBEsol+SOC": {"specific_resistance_fOhm_m2": 1.93, "conductance_per_fOhm_m2": 0.317, "perfect_crystal's_ballistic_conductance_per_fOhm_m2": 0.816, "percent_of_channels_reflected": 61.1, "percent_that_must_reflect_for_want_of_a_channel_at_the_same_wavevector_of_this_cell": 5.0, "program's_estimate_of_the_k_sum's_error_in_the_conductance_percent": 0.8}}, "clean_boundary's_specific_resistance_fOhm_m2": {"r²SCAN": 2.02, "PBEsol": 1.89, "LAK": 2.3, "PBEsol+SOC": 2.25}, "added_resistance_fOhm_m2": {"r²SCAN": -0.26, "PBEsol": -0.29, "LAK": -0.3, "PBEsol+SOC": -0.32}, "added_as_percent_of_the_clean": {"r²SCAN": -13, "PBEsol": -15, "LAK": -13, "PBEsol+SOC": -14}, "agreement": "All 4 methods with a value have it lower the resistance, by 13% to 15%.", "in_r²SCAN": {"guest's_neighbours_within_1.25_times_its_shortest_bonds_A": {"W": [2.16, 2.16, 2.24, 2.24, 2.26, 2.33, 2.33]}, "widening_over_the_clean_boundary_A": 0.02, "grains'_slide_from_the_start_A": 0.0, "largest_change_in_a_distance_under_3.5_A_from_the_start_A": 0.07, "guest's_Bader_charge_e": -1.63}, "notes_on_the_results": {"doubts": ["In r²SCAN and PBEsol and LAK and PBEsol+SOC this cell or the clean one lacks the second, refined self-consistent run, so their difference is less sure.", "In the transmission's longer slab r²SCAN leaves a force of 0.12 eV/Å on a relaxed atom."]}}, {"guests_per_nm2": 1.99, "guests'_spacing_along_their_rows_and_between_those_A": [7.1, 7.1], "doubts": ["Some of these results are doubtful; see the notes after them."], "results": {"r²SCAN": {"specific_resistance_fOhm_m2": 1.99, "conductance_per_fOhm_m2": 0.3209, "perfect_crystal's_ballistic_conductance_per_fOhm_m2": 0.884, "percent_of_channels_reflected": 63.7, "percent_that_must_reflect_for_want_of_a_channel_at_the_same_wavevector_of_this_cell": 8.0, "program's_estimate_of_the_k_sum's_error_in_the_conductance_percent": 0.9}, "PBEsol": {"specific_resistance_fOhm_m2": 1.83, "conductance_per_fOhm_m2": 0.3482, "perfect_crystal's_ballistic_conductance_per_fOhm_m2": 0.964, "percent_of_channels_reflected": 63.9, "percent_that_must_reflect_for_want_of_a_channel_at_the_same_wavevector_of_this_cell": 10.0, "program's_estimate_of_the_k_sum's_error_in_the_conductance_percent": 0.8}, "LAK": {"specific_resistance_fOhm_m2": 2.18, "conductance_per_fOhm_m2": 0.2887, "perfect_crystal's_ballistic_conductance_per_fOhm_m2": 0.782, "percent_of_channels_reflected": 63.1, "percent_that_must_reflect_for_want_of_a_channel_at_the_same_wavevector_of_this_cell": 6.0, "program's_estimate_of_the_k_sum's_error_in_the_conductance_percent": 0.8}, "PBEsol+SOC": {"specific_resistance_fOhm_m2": 2.11, "conductance_per_fOhm_m2": 0.2994, "perfect_crystal's_ballistic_conductance_per_fOhm_m2": 0.814, "percent_of_channels_reflected": 63.2, "percent_that_must_reflect_for_want_of_a_channel_at_the_same_wavevector_of_this_cell": 10.0, "program's_estimate_of_the_k_sum's_error_in_the_conductance_percent": 0.7}}, "clean_boundary's_specific_resistance_fOhm_m2": {"r²SCAN": 2.02, "PBEsol": 1.89, "LAK": 2.3, "PBEsol+SOC": 2.25}, "added_resistance_fOhm_m2": {"r²SCAN": -0.03, "PBEsol": -0.06, "LAK": -0.11, "PBEsol+SOC": -0.14}, "added_as_percent_of_the_clean": {"r²SCAN": -1, "PBEsol": -3, "LAK": -5, "PBEsol+SOC": -6}, "agreement": "The change is within our margin of 3% in some of the methods.", "in_r²SCAN": {"guest's_neighbours_within_1.25_times_its_shortest_bonds_A": {"W": [2.13, 2.13, 2.24, 2.24, 2.26, 2.34, 2.34]}, "widening_over_the_clean_boundary_A": 0.04, "grains'_slide_from_the_start_A": 0.0, "largest_change_in_a_distance_under_3.5_A_from_the_start_A": 0.56, "guest's_Bader_charge_e": -1.64}, "notes_on_the_results": {"doubts": ["In r²SCAN and PBEsol and LAK and PBEsol+SOC this cell or the clean one lacks the second, refined self-consistent run, so their difference is less sure.", "In the transmission's longer slab r²SCAN leaves a force of 0.12 eV/Å on a relaxed atom."]}}], "the_boundary": {"about": "In r²SCAN, for the clean boundary in the periodic bicrystal. A bond joins atoms within 3.83 Å. An atom is disturbed if its neighbours lie, as a root mean square, over a tenth of the shortest bond from their places in either grain.", "lattice_constants_A": [3.169, 3.169, 3.169], "energy_J_m2": 3.017, "excess_volume_A3_per_A2": 0.27, "repeat's_area_A2": 50.2, "the_boundary's_plane_is": "no mirror or glide plane", "disturbed_atoms_per_nm2": 43.8, "net_bonds_missing_per_nm2": 10.0, "shortest_distances_A": {"bicrystal": {"W–W": 2.59}, "bulk": {"W–W": 2.74}}}, "structure_at_1.99_guests_per_nm2": {"guest's_place_among_the_atoms_between_counted_from_0": 32, "repeat_in_the_plane_A": [[5.0106, -5.0106, 0.0], [5.0106, 5.0106, 0.0]], "lower_crystal": {"fills_the_heights_below_A": 3.136, "vectors_A": [[3.0064, -1.0021, 0.0], [1.0021, 3.0064, 0.0], [-2.0042, -1.0021, 1.5845]], "atoms_A": [["W", 4.512, 1.001, 5.513]]}, "atoms_between_A": [["W", 6.514, 2.002, 3.922], ["W", 2.508, -0.001, 3.923], ["W", 3.509, 3.005, 3.923], ["W", 4.514, -4.009, 3.922], ["W", 5.514, -1.003, 3.918], ["W", 4.512, 1.002, 5.518], ["W", 5.514, 4.007, 5.509], ["W", 6.516, -3.009, 5.518], ["W", 7.52, -0.003, 5.511], ["W", 3.509, -2.004, 5.511], ["W", 5.514, -1.004, 7.083], ["W", 4.516, -4.009, 7.087], ["W", 3.511, 2.999, 7.098], ["W", 6.512, 2.002, 7.087], ["W", 2.506, 0.004, 7.098], ["W", 5.514, 4.007, 8.657], ["W", 7.53, -0.007, 8.666], ["W", 3.499, -2.001, 8.666], ["W", 6.52, -2.998, 8.7], ["W", 4.508, 0.99, 8.7], ["W", 4.54, -4.0, 10.216], ["W", 6.489, 1.992, 10.216], ["W", 5.514, -1.004, 10.223], ["W", 3.501, 2.965, 10.296], ["W", 2.517, 0.037, 10.296], ["W", 5.514, 4.006, 11.745], ["W", 3.386, -2.112, 11.778], ["W", 7.643, 0.104, 11.778], ["W", 6.316, -2.822, 11.991], ["W", 4.713, 0.814, 11.991], ["W", 3.541, 2.755, 13.294], ["W", 2.477, 0.247, 13.294], ["C", 8.02, 1.501, 13.493], ["W", 6.228, 2.567, 13.938], ["W", 4.801, -4.576, 13.938], ["W", 6.799, -0.385, 14.158], ["W", 4.229, -1.624, 14.158], ["W", 4.864, 0.626, 15.547], ["W", 6.164, -2.635, 15.547], ["W", 1.983, -0.576, 15.746], ["W", 4.034, 3.577, 15.746], ["W", 8.02, 1.501, 15.757], ["W", 6.98, -0.502, 17.221], ["W", 4.048, -1.507, 17.221], ["W", 5.018, -4.504, 17.253], ["W", 6.01, 2.494, 17.253], ["W", 3.009, 1.5, 17.262], ["W", 5.006, 0.498, 18.813], ["W", 6.022, -2.508, 18.813], ["W", 8.019, 1.5, 18.837], ["W", 4.007, 3.513, 18.842], ["W", 2.011, -0.512, 18.842], ["W", 6.016, 2.5, 20.408], ["W", 5.013, -4.51, 20.408], ["W", 4.015, -1.507, 20.403], ["W", 3.009, 1.5, 20.41], ["W", 7.014, -0.503, 20.403], ["W", 5.014, 0.499, 21.991], ["W", 4.009, 3.507, 21.997], ["W", 8.019, 1.5, 21.996], ["W", 2.008, -0.506, 21.997], ["W", 6.014, -2.509, 21.991]], "upper_crystal": {"fills_the_heights_above_A": 22.782, "vectors_A": [[3.0064, 1.0021, 0.0], [-1.0021, 3.0064, 0.0], [-1.0021, -2.0042, 1.5845]], "atoms_A": [["W", 2.007, -0.504, 18.82]]}}, "run_times": ["r²SCAN relaxation between two leads, in our DFT code (101 atoms): 14 s on one H200.", "r²SCAN relaxation of a bicrystal and its third vector, in our DFT code, 4 runs (82 to 165 atoms): 71 to 345 s each on 32 vCPUs (AMD EPYC, Intel Xeon).", "r²SCAN relaxation between two leads, in our DFT code, 2 runs (102 to 203 atoms): 429 to 582 s each on 32 vCPUs (AMD EPYC, Intel Xeon).", "r²SCAN transmission in our DFT code, 3 runs (151 to 303 atoms): 224 to 605 s each on one H100.", "PBEsol transmission in our DFT code, 3 runs (151 to 303 atoms): 189 to 637 s each on one H100.", "LAK transmission in our DFT code, 3 runs (151 to 303 atoms): 284 to 861 s each on one H100.", "PBEsol+SOC transmission in our DFT code, 3 runs (151 to 303 atoms): 1,284 to 6,731 s each on one H100."]}